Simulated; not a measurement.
{"title": "SiH₃* → SiH₂* + H*, at two neighbouring atoms of a step's edge (C–SiH₃ and bare C) on otherwise H-covered 4H-SiC(0001) with bilayer steps", "sort": "decomposition of an adsorbed fragment", "process": "epitaxy on 4H-SiC from the vapour, or its doping, pretreatment or contamination", "equation": "SiH₃* → SiH₂* + H*", "surface": "H-covered 4H-SiC(0001) with bilayer steps: the face that ends in Si, with a strip of the top bilayer, four zigzag chains wide, that runs along ⟨11-20⟩ and repeats every eight. The slab is two atomic layers thinner between the strips. The site is at the edge that ends in atoms with one dangling bond each. At the other edge, a top atom of Si is bonded to the lower terrace, and one of C bears two H. The terraces are far narrower than an off-axis wafer's, and only one of the polytype's two sorts of bilayer is on top. Each dangling bond bears H, except at the reacting site. The site is two neighbouring atoms of a step's edge (C and C), of which the first bears SiH₃ and the second nothing. What it costs to uncover a site isn't counted. In the equation, * marks a group on the surface.", "series": [{"series": "decomposition of an adsorbed fragment, as the face changes (reaction: SiH₃* → SiH₂* + H*; crystal: 4H-SiC; cover of the other sites: H; other atom's group: nothing)", "what_changes": "the face", "here": "(0001) with bilayer steps, at two neighbouring atoms of a step's edge (C–SiH₃ and bare C)"}, {"series": "decomposition of an adsorbed fragment, as the reaction changes (crystal: 4H-SiC; face: (0001) with bilayer steps; cover of the other sites: H; site: two neighbouring atoms of a step's edge; other atom's group: nothing)", "what_changes": "the reaction", "here": "SiH₃* → SiH₂* + H*, at two neighbouring atoms of a step's edge (C–SiH₃ and bare C)"}], "method": {"slab": "The slab has 6 atomic layers, and was built at the bulk's r²SCAN+rVV10 lattice constants. Its lowest two layers are held, as is the underside's ending of H. The top's reconstruction and cover were chosen, and weren't tested against others. For this record DFT relaxed all but the 96 held atoms of the slab's 226 (Si₈₁C₈₀H₆₅), in a periodic cell of 12.30 by 21.30 Å at 90° (2.62 nm²) that is 22.5 Å high.", "dft": "Plane-wave PAW DFT in our DFT code, with a cutoff of 510 eV (around which the plane waves fade out), the single k-point (0.25, 0.25), Gaussian smearing of 0.02 eV and a dipole correction. Structures were converged on r²SCAN+rVV10's own forces, to 0.03 eV/Å unless a doubt says otherwise, by our optimiser, in which a learned potential only chooses the next point. Each energy is then a single point with a search for lower electronic states, magnetic ones included. The values in HSE06-D3(BJ), rev-vdW-DF2, RPBE and ωB97M-V are such single points on r²SCAN+rVV10's structures, and not those methods' own minima or saddles. RPBE has no dispersion term, so can put a state that dispersion binds, as it does a large adsorbed molecule, far too high.", "search": "Paths were searched with the potential PET-MAD (PET-MAD-S 1.6, learned from r²SCAN without spin), with D3(BJ) added. From 1 choice of reacting atoms it relaxed 95 poses with the bonds half made, tried to climb from 1 of them to saddles, and drove the bonds from 10 other starts, and found 11 paths, repeats included. One of the lowest paths was then tried in DFT. Each saddle has a negative curvature in DFT, and was followed down on both sides. A lower path, or another reaction altogether, may exist.", "clusters": "A value “on a cluster” is the slab's in ωB97M-V, plus the named method's less ωB97M-V's on C3H15Si4, which is cut from each structure around the reacting atoms, with H on its 10 cut bonds. A gas is its own cluster. Those runs are our DFT code's, all-electron and scalar-relativistic, with the functionals in x2c-TZVPPall with added diffuse functions, and with no counterpoise correction. CCSD(T) is on restricted Hartree–Fock orbitals, with a frozen core and frozen natural orbitals, in x2c-TZVPPall, and MP2 adds the step to x2c-QZVPPall with diffuse functions, without extrapolating. Whatever the cluster leaves out, such as most of a molecule's binding by dispersion, stays the hybrid's. As a test of the cut, the change from r²SCAN+rVV10 to ωB97M-V in the barrier differs by 0.00 eV between cluster and slab, or 1% of that value.", "zero_point_terms": "They are harmonic, from the vibrations of 13 atoms at and around the reacting bonds, with all the others held. Each is for r²SCAN+rVV10's own states, and needn't suit a method whose value is between others.", "warnings": "The optimiser's points go through the program's interface for dynamics, which can warn of a trajectory's energy whenever the search jumps to an unrelated structure. A real change of electronic state at a given structure shows against its single point, and is then listed as a doubt."}, "known_errors": ["This sort of step missed our check against measurements. Against a barrier that we estimated from the measured lifetime of SiH₃ on Si(001) and an assumed prefactor, with zero-point terms added and the lowest of our mechanisms, r²SCAN+rVV10 was 0.34 eV too low (36% of its size). On the same structures the error was 0.34 eV (37%) in HSE06-D3(BJ), 0.53 eV (56%) in rev-vdW-DF2, 0.40 eV (43%) in RPBE.", "In 94 random steps of this kind, a second search with two to four times the tries found a path more than 0.1 eV lower, or one with no barrier, in 6, where barriers averaged 1.0 eV. Six slower ones hadn't ended, and neither search can find a mechanism that wasn't among its routes.", "On our structures, mostly of non-metals, VASP's single points repeated 133 of r²SCAN+rVV10's barriers to 0.008 eV on average (1% of their mean size), and 159 reaction energies to 0.012 eV (1%). A finer k-mesh moved such values by under 0.01 eV on average (under 1%), and by 0.17 eV at most.", "Energies are electronic ones, extrapolated to no smearing, with no zero-point, thermal or entropy terms and no spin–orbit coupling. They hold for this slab and coverage, and the slab's size wasn't varied for this case."], "reacting_bonds": {"site_and_mechanism": "the group's H moves to a surface C atom that is two bonds from its site", "bonds_to_form": ["H226–C31"], "bonds_to_break": ["Si223–H226"]}, "outcome": "One saddle was found on the path.", "values": [{"quantity": "barrier", "definition": "The energy of the saddle less that of the surface before the step.", "eV": {"r²SCAN+rVV10": 0.71, "CCSD(T) on a cluster": 0.83, "HSE06-D3(BJ)": 0.66, "rev-vdW-DF2": 0.59, "RPBE": 0.64, "ωB97M-V": 0.84}, "agreement": "The slab's 4 methods with dispersion span 0.25 eV, or 35% of r²SCAN+rVV10's value.", "zero_point_term_to_add_eV": {"r²SCAN+rVV10": -0.1}}, {"quantity": "reverse barrier", "definition": "The energy of the saddle less that of the path's end.", "eV": {"r²SCAN+rVV10": 1.46, "CCSD(T) on a cluster": 1.61, "HSE06-D3(BJ)": 1.47, "rev-vdW-DF2": 1.37, "RPBE": 1.37, "ωB97M-V": 1.59}, "agreement": "The slab's 4 methods with dispersion span 0.22 eV, or 15% of r²SCAN+rVV10's value.", "zero_point_term_to_add_eV": {"r²SCAN+rVV10": -0.14}}, {"quantity": "reaction energy", "definition": "The energy of the path's end less that of the surface before the step. It's negative where the step releases energy. The product is the minimum in which this path ends, and may not be the lowest.", "eV": {"r²SCAN+rVV10": -0.75, "CCSD(T) on a cluster": -0.78, "HSE06-D3(BJ)": -0.81, "rev-vdW-DF2": -0.78, "RPBE": -0.72, "ωB97M-V": -0.74}, "agreement": "The slab's 4 methods with dispersion agree on the sign, and span 0.07 eV, or 9% of r²SCAN+rVV10's value. RPBE, without dispersion, has the same sign as r²SCAN+rVV10.", "zero_point_term_to_add_eV": {"r²SCAN+rVV10": 0.04}}], "rate_constants": {"about": "log₁₀ of rates in s⁻¹ over one saddle at one site, by harmonic transition-state theory. Each takes its method's energies, and r²SCAN+rVV10's quantum vibrations of the atoms that the zero-point terms cover, with those under 50 cm⁻¹ raised to that. The spread is that of the methods with dispersion. It isn't the whole error, since tunnelling, other paths, anharmonic motion and the other atoms' entropy are left out. None is given where a barrier is too low for the theory, or from a molecule that the method binds by under 3kT. They haven't been checked against measurements, and aren't rates of growth or etching.", "tables": [{"of": "From the surface before the step over the saddle.", "rates": [{"celsius": 1100, "log10_per_second": {"r²SCAN+rVV10": 10.6, "CCSD(T) on a cluster": 10.2, "HSE06-D3(BJ)": 10.8, "rev-vdW-DF2": 11.1, "RPBE": 10.9, "ωB97M-V": 10.1}, "spread_in_decades": 1.0}, {"celsius": 1350, "log10_per_second": {"r²SCAN+rVV10": 11.0, "CCSD(T) on a cluster": 10.6, "HSE06-D3(BJ)": 11.2, "rev-vdW-DF2": 11.4, "RPBE": 11.2, "ωB97M-V": 10.6}, "spread_in_decades": 0.8}, {"celsius": 1600, "log10_per_second": {"r²SCAN+rVV10": 11.3, "CCSD(T) on a cluster": 11.0, "HSE06-D3(BJ)": 11.4, "rev-vdW-DF2": 11.6, "RPBE": 11.5, "ωB97M-V": 10.9}, "spread_in_decades": 0.7}]}, {"of": "Backwards from the path's end over the saddle.", "rates": [{"celsius": 1100, "log10_per_second": {"r²SCAN+rVV10": 8.1, "CCSD(T) on a cluster": 7.6, "HSE06-D3(BJ)": 8.1, "rev-vdW-DF2": 8.4, "RPBE": 8.5, "ωB97M-V": 7.6}, "spread_in_decades": 0.8}, {"celsius": 1350, "log10_per_second": {"r²SCAN+rVV10": 8.9, "CCSD(T) on a cluster": 8.4, "HSE06-D3(BJ)": 8.9, "rev-vdW-DF2": 9.2, "RPBE": 9.2, "ωB97M-V": 8.5}, "spread_in_decades": 0.8}, {"celsius": 1600, "log10_per_second": {"r²SCAN+rVV10": 9.5, "CCSD(T) on a cluster": 9.1, "HSE06-D3(BJ)": 9.4, "rev-vdW-DF2": 9.7, "RPBE": 9.7, "ωB97M-V": 9.1}, "spread_in_decades": 0.6}]}]}, "states": {"about": "All of these are r²SCAN+rVV10's, unless a key names another method. An atom's number is its place in the cell, and a bonded neighbour is any atom within about 1.3 times the sum of the covalent radii, which at a saddle can be a mere contact. Energies count from the surface before the step, with any arriving gas far away. An imaginary wavenumber is from DFT's curvature along a direction that the optimiser's model gave, so its size is a lower limit. Stiff vibrations are the harmonic ones above 1300 cm⁻¹, of the atoms around the reacting bonds alone. Bader's charges are left out where their basins were doubtful, and on a slab with covalent bonds between like atoms, where their signs can mislead. Löwdin's are on another scale, and are too positive by the electrons that their orbitals miss, as their mean shows. Atoms' moments are Hirshfeld's. A slab's gap and edges are those of the whole thin slab at its k-points, surface states and underside included, so they aren't the material's own. Those points omit Γ, so they can overstate even the slab's gap, and serve only to compare states. The dipole is the whole cell's, and is positive where its positive end is on top.", "in_order": [{"state": "the surface before the step", "is": "a minimum", "energy_eV": 0.0, "lengths_Å": {"H226–C31": 2.87, "Si223–H226": 1.49}, "stiff_vibrations_per_cm": [2171, 2183, 2188, 2195, 2213, 2275], "bonded_neighbours_Å": {"C31": "Si16 1.85, Si47 1.85, Si15 1.85", "Si223": "H224 1.47, H225 1.49, H226 1.49, C30 1.91", "H226": "Si223 1.49"}, "loewdin_charges_e": {"C31": -0.77, "Si223": 0.67, "H226": -0.09, "mean of all atoms": 0.04}, "moments_muB": {"cell": 1.0, "C31": 0.61}, "gap_eV": {"r²SCAN+rVV10": 1.73, "HSE06-D3(BJ)": 2.42}, "band_edges_from_the_vacuum_eV": {"r²SCAN+rVV10": {"highest_filled": -5.98, "lowest_empty": -4.24}, "HSE06-D3(BJ)": {"highest_filled": -6.35, "lowest_empty": -3.93}}, "dipole_e_Å": -2.44}, {"state": "the path's start", "is": "a minimum", "energy_eV": 0.0, "lengths_Å": {"H226–C31": 2.86, "Si223–H226": 1.49}}, {"state": "the saddle", "is": "a saddle", "energy_eV": 0.71, "lengths_Å": {"H226–C31": 1.58, "Si223–H226": 1.75}, "angles_deg": {"Si223–H226–C31": 135}, "imaginary_wavenumber_per_cm": 1490, "stiff_vibrations_per_cm": [2172, 2175, 2180, 2198, 2242], "bonded_neighbours_Å": {"C31": "Si15 1.85, Si16 1.86, Si47 1.87", "Si223": "H224 1.48, H225 1.49, H226 1.75, C30 1.89", "H226": "Si223 1.75"}, "loewdin_charges_e": {"C31": -0.85, "Si223": 0.63, "H226": 0.03, "mean of all atoms": 0.04}, "moments_muB": {"cell": 1.0, "C31": 0.37, "Si223": 0.28}, "gap_eV": {"r²SCAN+rVV10": 1.43, "HSE06-D3(BJ)": 1.98}, "dipole_e_Å": -2.41}, {"state": "the path's end", "is": "a minimum", "energy_eV": -0.75, "lengths_Å": {"H226–C31": 1.1, "Si223–H226": 3.2}, "stiff_vibrations_per_cm": [2140, 2161, 2175, 2180, 2187, 3013], "bonded_neighbours_Å": {"C31": "H226 1.10, Si16 1.87, Si15 1.88, Si47 1.88", "Si223": "H225 1.49, H224 1.49, C30 1.89", "H226": "C31 1.10"}, "loewdin_charges_e": {"C31": -0.94, "Si223": 0.51, "H226": 0.21, "mean of all atoms": 0.04}, "moments_muB": {"cell": 1.0, "Si223": 0.59}, "gap_eV": {"r²SCAN+rVV10": 1.93, "HSE06-D3(BJ)": 2.33}, "dipole_e_Å": -2.45}]}, "structures": {"about": "Positions in Å of the reacting groups and the atoms that hold them, with the vacuum along +z. The slab is periodic in its plane, so two bonded atoms may be printed a cell apart. The minima and saddles are r²SCAN+rVV10's.", "the path's start": "Si15 6.15 8.73 12.76; Si16 9.24 8.77 12.76; C30 4.63 9.70 12.22; C31 7.69 9.48 12.06; Si47 7.69 9.75 10.23; Si223 4.84 11.12 13.47; H224 4.28 12.45 13.13; H225 4.19 10.68 14.73; H226 6.28 11.31 13.76", "the saddle": "Si15 6.16 8.63 12.72; Si16 9.21 8.81 12.77; C30 4.65 9.66 12.19; C31 7.64 9.57 12.12; Si47 7.68 9.76 10.26; Si223 5.23 11.07 13.32; H224 4.67 12.43 13.16; H225 5.02 10.66 14.73; H226 6.89 10.74 12.88", "the path's end": "Si15 6.15 8.75 12.76; Si16 9.22 8.77 12.75; C30 4.61 9.68 12.17; C31 7.68 9.63 12.12; Si47 7.69 9.74 10.25; Si223 4.61 11.29 13.16; H224 3.38 11.34 14.02; H225 5.80 11.32 14.07; H226 7.69 10.64 12.55"}, "run_times": ["relaxations with the learned potential PET-MAD and D3(BJ) (226 atoms): 89 s on 8 vCPUs (AMD EPYC).", "search for the step's paths with the learned potential PET-MAD and D3(BJ) (226 atoms): 1,263 s on 16 vCPUs (AMD EPYC).", "r²SCAN+rVV10 relaxation in our DFT code, with the learned potential PET-MAD choosing the steps (226 atoms): 506 s on 16 vCPUs (AMD EPYC).", "r²SCAN+rVV10 single point in our DFT code, with a search for lower electronic states, 4 runs (226 atoms): 258 to 685 s each on 16 vCPUs (AMD EPYC, Intel Xeon).", "r²SCAN+rVV10 search for saddles and their ends in our DFT code, with the learned potential PET-MAD choosing the steps (226 atoms): 2,834 s on 16 vCPUs (AMD EPYC).", "rev-vdW-DF2 single point in our DFT code, with a search for lower electronic states (226 atoms): 181 s on 16 vCPUs (AMD EPYC).", "RPBE single point in our DFT code, with a search for lower electronic states (226 atoms): 137 s on 16 vCPUs (AMD EPYC).", "HSE06-D3(BJ) single point in our DFT code, with a search for lower electronic states (226 atoms): 21 s on one H200.", "ωB97M-V single point in our DFT code, with a search for lower electronic states (226 atoms): 93 s on one H200.", "rev-vdW-DF2 single points on 2 structures in our DFT code, with a search for lower electronic states (226 atoms): 454 s on 16 vCPUs (AMD EPYC).", "RPBE single points on 2 structures in our DFT code, with a search for lower electronic states (226 atoms): 292 s on 16 vCPUs (AMD EPYC).", "HSE06-D3(BJ) single points on 2 structures in our DFT code, with a search for lower electronic states (226 atoms): 57 s on one H200.", "ωB97M-V single points on 2 structures in our DFT code, with a search for lower electronic states (226 atoms): 156 s on one H200.", "r²SCAN+rVV10 force constants by finite differences in our DFT code, 3 runs (226 atoms): 2,626 to 2,897 s each on 16 vCPUs (AMD EPYC).", "single points of a molecule or a capped cluster in HSE06-D3(BJ), ωB97M-V, r²SCAN+rVV10, in a triple-zeta basis, in our DFT code, 3 runs (22 atoms): 20 to 21 s each on 8 vCPUs (AMD EPYC).", "CCSD(T) of a molecule or a capped cluster in a triple-zeta basis, with MP2 in a quadruple-zeta one, in our DFT code, 3 runs (22 atoms): 346 to 635 s each on 16 vCPUs (AMD EPYC)."]}